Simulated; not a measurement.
{"formula": "KCuZnF6", "space_group": "Imma", "property": "phonon spectrum", "method": {"name": "harmonic phonons by finite displacements in r²SCAN", "program": "Our DFT code for the forces and phonopy 4.13 for the interpolation, with our own scripts for the force constants and sums", "known_error": "In our tests of r²SCAN, 11 of 136 crystals with a measured structure had an imaginary mode, and in 7 crystals whose lowest mode was at 20i to 73i cm⁻¹, VASP's lay within 9 cm⁻¹ of it."}, "notes": ["The force constants are from frozen waves at 5 distinct wavevectors, on a superlattice that is at least 14 Å across.", "The LO–TO splitting is from Born charges and ε∞ found by perturbation theory in our DFT code with PBEsol+U, on the crystal as relaxed in PBEsol+U, with a U of 7 eV on Cu, so the longitudinal modes and the highest frequency are less sure than the rest.", "The optical frequencies at Γ are without the shift of the longitudinal modes.", "The zone's boundary is listed only where a wave doubles the cell.", "The dispersion's lines are in the reciprocal axes of the conventional cell, and run from Γ up to the wave that doubles the primitive cell. A point with * is interpolated, which is least sure for the lowest branches, and can make a real mode imaginary. At ζ = 0 the longitudinal modes have their shift for that direction.", "A negative frequency is an imaginary one.", "Wavevectors q are in the reciprocal axes of the conventional cell.", "The remaining notes are on the crystal's structure and ground state.", "r²SCAN can choose the wrong magnetic order, or give one to a crystal that really has none."], "caution": "Some of these results are doubtful; see the notes after them.", "structure": {"cell": {"a": 7.066, "b": 7.193, "c": 10.226}, "sites": [["K", "4e", 0, 0.25, 0.603], ["Cu", "4a", 0, 0, 0], ["Zn", "4c", 0.25, 0.25, 0.25], ["F", "4e", 0, 0.25, 0.3327], ["F", "4e", 0, 0.25, 0.9453], ["F", "16j", 0.1922, 0.0405, 0.1236]], "relaxed_in": "r²SCAN", "starting_structure": "a calculated one from the Alexandria database"}, "values": {"has_imaginary_modes": true, "most_imaginary_frequency_cm-1": -55, "most_imaginary_at": "q = (0, 0, 1)", "highest_frequency_cm-1": 586, "optical_frequencies_at_gamma_cm-1": [-39, 5, 23, 30, 52, 64, 70, 86, 112, 118, 120, 124, 129, 129, 138, 147, 155, 173, 174, 182, 196, 196, 207, 208, 208, 216, 219, 229, 273, 275, 281, 286, 296, 318, 320, 346, 347, 351, 371, 401, 401, 443, 468, 507, 510, 514, 527, 530, 540, 548, 559], "highest_longitudinal_frequency_at_gamma_cm-1": 580, "frequencies_at_zone_boundary_cm-1": {"q = (0, 0, 1)": [-55, -38, -22, 25, 49, 52, 52, 69, 80, 80, 89, 100, 108, 116, 119, 123, 127, 136, 159, 161, 172, 173, 188, 202, 205, 210, 215, 224, 248, 255, 264, 267, 267, 277, 277, 292, 294, 303, 311, 327, 365, 403, 406, 416, 455, 476, 489, 494, 498, 506, 558, 559, 563, 581], "q = (1/2, 1/2, 0)": [-41, -41, -10, -10, 42, 42, 58, 58, 84, 84, 96, 96, 113, 113, 124, 124, 144, 144, 150, 150, 158, 158, 198, 198, 213, 213, 230, 230, 242, 242, 259, 259, 267, 267, 287, 287, 306, 306, 337, 337, 356, 356, 428, 428, 443, 443, 482, 482, 529, 529, 555, 555, 580, 580], "q = (1/2, 0, 1/2)": [-41, -19, 16, 32, 43, 56, 62, 72, 73, 73, 74, 105, 105, 107, 110, 119, 133, 148, 151, 171, 180, 182, 187, 196, 197, 203, 208, 223, 235, 244, 262, 262, 281, 281, 284, 286, 294, 303, 314, 339, 357, 403, 419, 432, 439, 470, 475, 493, 516, 529, 536, 554, 559, 581], "q = (0, 1/2, 1/2)": [-12, 14, 21, 29, 41, 53, 54, 55, 79, 83, 92, 94, 97, 100, 112, 121, 136, 152, 160, 169, 170, 177, 189, 189, 193, 206, 217, 224, 233, 251, 252, 262, 272, 277, 278, 302, 303, 317, 341, 348, 350, 369, 378, 429, 446, 469, 481, 488, 526, 533, 540, 558, 578, 580]}, "dispersion_cm-1": {"(ζ, 0, 0)": {"ζ = 0": [-39, 0, 0, 0, 23, 30, 50, 52, 64, 70, 86, 112, 118, 120, 124, 129, 131, 138, 155, 168, 173, 174, 182, 196, 196, 207, 208, 208, 216, 219, 229, 273, 275, 281, 286, 296, 318, 320, 346, 347, 351, 371, 401, 401, 443, 500, 507, 510, 514, 530, 539, 540, 548, 559], "ζ = 1/2*": [-42, -15, 31, 40, 47, 48, 61, 66, 69, 75, 77, 88, 105, 118, 120, 125, 132, 132, 159, 167, 169, 186, 186, 198, 200, 212, 219, 219, 233, 235, 264, 267, 268, 281, 285, 287, 301, 303, 314, 331, 358, 402, 427, 434, 450, 455, 455, 512, 513, 524, 555, 556, 558, 566], "ζ = 1": [-55, -38, -22, 25, 49, 52, 52, 69, 80, 80, 89, 100, 108, 116, 119, 123, 127, 136, 159, 161, 172, 173, 188, 202, 205, 210, 215, 224, 248, 255, 264, 267, 267, 277, 277, 292, 294, 303, 311, 327, 365, 403, 406, 416, 455, 476, 489, 494, 498, 506, 558, 559, 563, 581]}, "(0, ζ, 0)": {"ζ = 0": [0, 0, 0, 5, 23, 30, 43, 52, 64, 70, 86, 112, 118, 120, 124, 129, 129, 138, 147, 155, 173, 182, 186, 196, 196, 207, 208, 208, 216, 219, 229, 273, 275, 281, 286, 296, 318, 340, 346, 347, 351, 371, 401, 401, 443, 468, 507, 510, 514, 527, 539, 540, 548, 580], "ζ = 1/2*": [-13, 9, 35, 36, 36, 44, 66, 67, 69, 73, 80, 95, 96, 118, 120, 120, 121, 144, 167, 170, 177, 182, 184, 187, 188, 207, 219, 221, 239, 245, 259, 260, 264, 274, 282, 302, 304, 330, 338, 341, 354, 363, 387, 409, 468, 477, 477, 497, 501, 517, 551, 567, 575, 585], "ζ = 1": [-55, -38, -22, 25, 49, 52, 52, 69, 80, 80, 89, 100, 108, 116, 119, 123, 127, 136, 159, 161, 172, 173, 188, 202, 205, 210, 215, 224, 248, 255, 264, 267, 267, 277, 277, 292, 294, 303, 311, 327, 365, 403, 406, 416, 455, 476, 489, 494, 498, 506, 558, 559, 563, 581]}, "(0, 0, ζ)": {"ζ = 0": [-39, 0, 0, 0, 5, 23, 52, 54, 64, 70, 86, 112, 118, 120, 124, 129, 129, 138, 147, 155, 174, 182, 191, 196, 196, 207, 208, 208, 216, 219, 229, 273, 275, 281, 290, 299, 318, 320, 347, 351, 355, 371, 401, 404, 443, 468, 510, 514, 527, 530, 532, 540, 548, 559], "ζ = 1/2*": [-38, -24, -11, 41, 45, 46, 52, 56, 65, 80, 87, 88, 102, 113, 120, 130, 133, 134, 156, 179, 180, 183, 184, 184, 199, 200, 213, 218, 234, 237, 240, 269, 275, 278, 283, 294, 311, 314, 327, 339, 360, 382, 405, 425, 449, 455, 494, 507, 513, 524, 550, 554, 559, 562], "ζ = 1": [-55, -38, -22, 25, 49, 52, 52, 69, 80, 80, 89, 100, 108, 116, 119, 123, 127, 136, 159, 161, 172, 173, 188, 202, 205, 210, 215, 224, 248, 255, 264, 267, 267, 277, 277, 292, 294, 303, 311, 327, 365, 403, 406, 416, 455, 476, 489, 494, 498, 506, 558, 559, 563, 581]}}, "density_of_states": {"bin_width_cm-1": 40, "percent_of_modes": [4, 10, 9, 8, 10, 9, 10, 7, 5, 2, 3, 5, 5, 5, 4], "percent_imaginary": 4.1}, "mean_frequency_cm-1": null, "zero_point_energy_meV_per_atom": null, "vibrational_entropy_J_per_K_mol_atoms": null, "isochoric_heat_capacity_J_per_K_mol_atoms": null}, "ground_state": {"method": "r²SCAN", "program": "our DFT code", "energy_above_hull_meV_per_atom": 9, "magnetic_order": "antiferromagnetic"}, "notes_on_the_results": {"notes": ["There are imaginary modes at 5 of the 5 wavevectors that were calculated. The lowest calculated mode is 55i cm⁻¹ at the zone-boundary point q = (0, 0, 1). It has 86% of its kinetic energy on F and 13% on Zn. F moves furthest. So the crystal would distort at 0 K, unless zero-point motion prevents it. Heat can make such a structure stable, which harmonic phonons can't show.", "The sums over the modes don't count as values, since they need every mode to be real. With every imaginary mode, which is 4.1% of all, taken as a real one of the same size, the sums over the zone give a mean frequency of 248 cm⁻¹, a zero-point energy of 46.2 meV per atom, and at 298 K an entropy of 30.2 and a heat capacity of 21.4 J/(K·mol of atoms).", "The forces are those of its calculated antiferromagnetic order at 0 K.", "The remaining notes are on the crystal's structure and ground state.", "Without a U, the gap in r²SCAN of a compound with moments on an open d shell can be several times too narrow."]}, "run_times": {"this_property": ["Our DFT code, r²SCAN single point, 79 runs (spin-polarised): from 49 s to 5.6 min (both of those: 36 atoms, 108 k-points) on 16 vCPUs, summing to 3.7 h.", "Our DFT code, PBEsol+U single point (36 atoms, 24 k-points, spin-polarised): 34 s on 4 vCPUs (Intel Xeon).", "Our DFT code, PBEsol+U single point, 2 runs (36 atoms, spin-polarised): 28 s (128 k-points) and 35 s (72 k-points) on 16 vCPUs (Intel Xeon).", "Our DFT code, PBEsol+U relaxation (36 atoms, 36 k-points, spin-polarised, 5 steps): 29 s on 16 vCPUs (Intel Xeon).", "Our DFT code, PBEsol+U single point with band energies, 3 runs (36 atoms, 72 k-points, spin-polarised): from 42 s (bands at 10 k-points) to 83 s (bands at 72 k-points) on 16 vCPUs (Intel Xeon), summing to 2.9 min.", "Our DFT code, PBEsol+U DFPT permittivity and Born charges with their ground state (36 atoms, 72 k-points, further k-points of its own for the field's response, spin-polarised): 4.4 min on 16 vCPUs (Intel Xeon).", "phonopy, phonon spectrum and thermal properties from given force constants (18 atoms): 5 s on 4 vCPUs (AMD EPYC).", "phonopy, phonon density of states from given force constants (18 atoms): 3 s on 4 vCPUs (AMD EPYC).", "phonopy, phonon dispersion from given force constants (18 atoms): 2 s on 4 vCPUs (AMD EPYC).", "Together these used 62 vCPU-hours."]}}